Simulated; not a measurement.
{"what": "the O 1s and W 4f XPS lines at a defect", "defect": "interstitial O", "place": "in the electrode's outer plane at interface 2", "stack": "orthorhombic Hf₀.₅Zr₀.₅O₂ between W(001) electrodes with 6.0 more O per nm²", "series": ["XPS lines: Interstitial O, in a stack of orthorhombic Hf₀.₅Zr₀.₅O₂ between W(001) electrodes with 6.0 more O per nm², by its depth", "XPS lines: Interstitial O at the interface, for orthorhombic Hf₀.₅Zr₀.₅O₂ between electrodes, by the electrode", "XPS lines: Interstitials at interface 2, in a stack of orthorhombic Hf₀.₅Zr₀.₅O₂ between W(001) electrodes with 6.0 more O per nm², by the element"], "model": "The clean cell has 274 atoms and an area of 133 Å², with sides of 11.4 and 11.7 Å. It repeats the electrode and the oxide with no vacuum, so it's a shorted capacitor with two interfaces, whose outer planes of metal are 18.6 Å apart. The electrode is 6 atomic planes of bcc W(001). It's strained by +3.0% and −1.2% in the plane, to fit the oxide, which has r²SCAN's lattice. The oxide has 8 O atoms beyond its formula for each interface. Its interior is polarised across the layers, from interface 2 towards interface 1, and its planes of Hf and Zr alternate. From interface 1 to 2, its planes of 10 cations have 18, 20, 20, 20, 20, 20 and 18 O atoms before, between and after them. The learned potential PET-MAD annealed its faces from 2200 K, with springs that kept the electrode whole and the layers from mixing. r²SCAN took the lowest of 3 such stacks, tried 14 local disturbances on it (none of the last round lowered it by over 0.06 eV), and relaxed its atoms and period. It is one model, and a real interface has many structures. ", "method": "XPS binding energies by ΔSCF in VASP 6.6.1, with plane waves to 420 eV and PAW potentials, in the meta-GGA r²SCAN, the meta-GGA LAK and the GGA PBEsol, each self-consistent. A binding energy is the total energy with one core electron taken from one atom, less the ground state's, with the atoms held. The valence electrons relax about the hole. The hole is spherical and has no spin, and the other core electrons are frozen, so there are no multiplets, spin–orbit splittings, satellites or widths. The structures were relaxed beforehand in our DFT code's r²SCAN. The runs have the one k-point (¼, ¼, 0), 0.2 eV of Gaussian smearing and no spin. The electron goes to the Fermi level, so the cell stays neutral. The hole's periodic images are removed by this study's own model of a Gaussian charge between grounded plates, with the oxide's calculated optical permittivity. The metal's electrons screen the hole, partly on its own atom, whose gain is counted in the bands within about 1 eV of the Fermi level. Holes are made only in the metal and within about 5.5 Å of it, since in so small a cell a further one and its images can pull the oxide's conduction band down to the Fermi level. The defect has the lowest form that a search found near its site, from starts that were built by rule or proposed by learned potentials. It's named as it was built, and its bonds show what it became. Only a few of the added and near atoms have a hole. Most near ones were picked for a bond to an added atom or for the largest change of their potential in our DFT code, so they aren't typical. The Fermi level sets its charge. Its own images are removed by that model too, with the static permittivity and a charge that is fitted to the far atoms' levels. The PAW files are Hf_sv_GW, O, W_sv_GW and Zr_sv. Where mixing didn't settle, a run went on by direct minimisation, and any error from FEXCP is that first try's.", "known_errors": "Against measurements, this study's HSE06 values (r²SCAN's at metals) were off on average by 0.32 eV (28.4%) in 55 shifts of atoms at interfaces or defects (with the right sign in 50 of the 51 of 0.3 eV or more), 0.33 eV (12.1%) in 16 shifts between layers (with the right sign in 16 of the 16 of 0.3 eV or more) and 0.42 eV (42% of a typical shift of 1 eV) in 38 lines counted from another element's or from a metal's Fermi level. Our marks are 25% with nine right signs in ten for each of the first two groups, and 0.5 eV for the third. By those, the first misses. Without GeO₂'s values, whose miss led us to change Ge's PAW file, the first group was 0.29 eV (26.6%) off, and the first misses. 49 more measured values have no calculated one. A measured peak's assignment to a bonding is itself often inferred, and some were measured on another shell, as Ga's and Ge's 3d. Of the shifts in the first two groups, O's 12 were 0.50 eV (32.1%) off; W's 3 were 0.08 eV (22%) off, too small. As a test of the frozen core, HSE06's shifts between gas molecules were set against all-electron ΔSCF in PySCF: O 1s was, on average over 15 shifts, 0.02 eV (1%) off; W 4f was, in one shift, 0.20 eV (5%) too large. The oxide's binding energies include this model's interface dipole, and are probably too high: against 18 measurements, such stacks' barriers for electrons in our DFT code's HSE06 were 0.8 eV off on average (25%) with oxidised interfaces and 1.3 eV (42%) with stoichiometric ones, mostly too low. In r²SCAN, in two stacks on Ru, a 4 × 4 mesh of k-points lowered the metal's line by 0.12 to 0.13 eV, which can be most of a metal atom's shift, and six of the oxide's by up to 0.06 eV (6% of a shift of 1 eV). In four stacks, twice the area moved eight of the oxide's lines by −0.07 to +0.12 eV. It raised most those whose hole draws part of an electron into the oxide, as happens where the barrier is low. ", "conventions": "A shift is positive where the binding energy is higher, and counts from a layer's mean line in the clean stack: O 1s from that of the orthorhombic Hf₀.₅Zr₀.₅O₂ and W 4f from that of the electrode. A mean line is that of the layer's regular inner atoms, with their mean initial state and the mean screening of up to three of them. In the oxide they are those 3 to 5.5 Å from the metal, which screens them more than it would a thick film, and so unevenly that this zero is uncertain by a few tenths of an eV. A shift's initial-state part is that of the core's Kohn–Sham level in the ground state, and its final-state part is the rest, which comes from how the hole is screened. Each binding energy is calculated as a difference from the same line in a gas, and put on an absolute scale by the measured O 1s at 539.9 eV in H₂O (as given in Huang, J. Chem. Theory Comput., 20, 7990, 2024) and W 4f₇/₂ at 37.92 eV in W(CO)₆ (as given in Chen, Lawrence Berkeley Laboratory preprint LBL-11443, 1980). A shift uses no measured value. Bader charges are our DFT code's, in r²SCAN, without the hole. Atoms keep their numbers in the clean stack. A depth counts from the plane that divides two layers, which an interface's own atoms can lie on either side of. Added atoms follow the last. A change is an atom's binding energy with the defect, less its own in the clean stack. Places in Å count from the defect's centre, with z across the layers.", "mean_lines_of_the_clean_stack": [{"line": "W 4f", "layer": "electrode", "inner_atoms": 26, "of_which_a_hole_counts_in_the_mean": 1, "shift_eV": "the zero", "W 4f₇/₂ binding energy from the Fermi level, eV": {"r²SCAN": 30.98, "LAK": 31.03, "PBEsol": 31.05}, "standard_deviation_of_their_initial_state_shifts_in_PBEsol_eV": 0.02}, {"line": "O 1s", "layer": "orthorhombic Hf₀.₅Zr₀.₅O₂", "inner_atoms": 40, "of_which_a_hole_counts_in_the_mean": 3, "shift_eV": "the zero", "O 1s binding energy from the Fermi level, eV": {"r²SCAN": 530.7, "LAK": 530.65, "PBEsol": 530.83}, "standard_deviation_of_their_initial_state_shifts_in_PBEsol_eV": 0.27, "part of the line that is screening by the other layers, in the continuum model, eV": -0.27}], "the_same_atoms_in_the_clean_stack": [{"atom": "W7", "place": "in the electrode's outer plane at interface 2", "bonds_angstrom": {"O252": 2.001, "O274": 2.018, "W18": 2.705, "W23": 2.742, "W19": 2.758, "W14": 2.762, "W33": 3.104, "W13": 3.219}, "bader_charge": 0.96, "W 4f shift, eV": {"r²SCAN": 0.7, "LAK": 0.72, "PBEsol": 0.65}, "parts_of_PBEsol's_shift_eV": {"initial_state": 0.77, "final_state": -0.12}, "W 4f₇/₂ binding energy from the Fermi level, eV": {"r²SCAN": 31.68, "LAK": 31.76, "PBEsol": 31.7}}, {"atom": "O251", "place": "1.8 Å into the orthorhombic Hf₀.₅Zr₀.₅O₂ from the electrode's outer plane at interface 2", "bonds_angstrom": {"W13": 1.981, "Hf247": 2.096, "Hf245": 2.225}, "bond_angles_degrees": [100, 108, 150], "bader_charge": -1.27, "O 1s shift, eV": {"r²SCAN": -0.69, "LAK": -0.68, "PBEsol": -0.6}, "parts_of_PBEsol's_shift_eV": {"initial_state": -0.09, "final_state": -0.51}, "O 1s binding energy from the Fermi level, eV": {"r²SCAN": 530.01, "LAK": 529.97, "PBEsol": 530.23}, "its_gain_of_electrons_with_the_hole_in_r²SCAN": -0.02}], "with_the_defect": [{"place": "in the electrode's outer plane at interface 2", "new_bonds_angstrom": {"W7–O267": 2.07, "W7–O275": 1.95, "W13–O275": 1.97, "W14–O275": 2.1, "W18–O275": 2.12, "Hf241–O273": 2.56}, "broken_bonds_angstrom": {"W7–W13": 3.85}, "atoms_with_a_hole": [{"atom": "O275", "which": "added", "place": "in the electrode's outer plane at interface 2", "bonds_angstrom": {"W7": 1.952, "W13": 1.967, "W14": 2.098, "W18": 2.115}, "bader_charge": -1.25, "O 1s shift, eV": {"r²SCAN": 1.41, "LAK": 1.35, "PBEsol": 1.53}, "parts_of_PBEsol's_shift_eV": {"initial_state": 2.14, "final_state": -0.61}, "O 1s binding energy from the Fermi level, eV": {"r²SCAN": 532.12, "LAK": 532.0, "PBEsol": 532.36}}, {"atom": "W7", "which": "bonded to the added O", "place": "in the electrode's outer plane at interface 2", "bonds_angstrom": {"O275": 1.952, "O252": 2.039, "O267": 2.068, "O274": 2.087, "W23": 2.675, "W19": 2.74, "W33": 3.292}, "bader_charge": 1.5, "W 4f shift, eV": {"r²SCAN": 1.5, "LAK": 1.57, "PBEsol": 1.37}, "parts_of_PBEsol's_shift_eV": {"initial_state": 1.5, "final_state": -0.13}, "W 4f₇/₂ binding energy from the Fermi level, eV": {"r²SCAN": 32.49, "LAK": 32.61, "PBEsol": 32.42}, "change_eV": {"r²SCAN": 0.8, "LAK": 0.85, "PBEsol": 0.73}, "parts_of_PBEsol's_change_eV": {"initial_state": 0.73, "final_state": 0.0}}, {"atom": "O251", "which": "2.5 Å from the defect's centre", "place": "1.9 Å into the orthorhombic Hf₀.₅Zr₀.₅O₂ from the electrode's outer plane at interface 2", "bonds_angstrom": {"Hf247": 2.015, "W13": 2.072, "Hf245": 2.169}, "bond_angles_degrees": [97, 112, 151], "bader_charge": -1.28, "O 1s shift, eV": {"r²SCAN": -0.75, "LAK": -0.74, "PBEsol": -0.67}, "parts_of_PBEsol's_shift_eV": {"initial_state": -0.36, "final_state": -0.31}, "O 1s binding energy from the Fermi level, eV": {"r²SCAN": 529.96, "LAK": 529.91, "PBEsol": 530.17}, "its_gain_of_electrons_with_the_hole_in_r²SCAN": -0.02, "change_eV": {"r²SCAN": -0.06, "LAK": -0.06, "PBEsol": -0.06}, "parts_of_PBEsol's_change_eV": {"initial_state": -0.26, "final_state": 0.2}}], "near_atoms_angstrom": {"O275": [0.0, 0.0, 0.0], "W7": [-1.55, 1.12, -0.38], "W13": [1.6, -1.09, -0.33], "W14": [-0.92, -1.36, 1.3], "W18": [0.96, 1.33, 1.34], "O251": [1.33, -0.06, -2.11], "O252": [-1.99, -0.4, -1.67], "O274": [-0.21, 2.2, -1.57], "O256": [0.02, -2.55, -1.95], "W33": [-1.28, 0.93, 2.89], "W39": [1.29, -0.93, 2.92], "W2": [-3.16, -1.68, -0.39], "W1": [-0.54, -3.55, -0.27], "W3": [0.57, 3.57, -0.2], "W12": [3.26, 1.66, -0.27], "W26": [3.49, -0.52, 1.36], "Hf245": [0.95, 1.78, -3.2]}, "PBEsol's initial-state changes of the near atoms' lines, with no hole, eV": {"W7 4f": 0.73, "W13 4f": 0.33, "W14 4f": 0.44, "W18 4f": 0.45, "O251 1s": -0.26, "O252 1s": 0.06, "O274 1s": -0.05, "O256 1s": -0.01, "W33 4f": 0.06, "W39 4f": 0.06, "W2 4f": 0.09, "W1 4f": -0.05, "W3 4f": 0.0, "W12 4f": 0.05, "W26 4f": 0.02, "Hf245 4f": 0.05}}], "agreement_of_the_functionals_on_the_changes": {"margin": 0.1, "all methods": {"on_each_atom's_sign": {"agree": 1, "disagree": 0, "too_close_to_tell": 1}, "on_each_pair's_order": {"agree": 1, "disagree": 0}}, "LAK against r²SCAN": {"on_each_atom's_sign": {"agree": 1, "disagree": 0, "too_close_to_tell": 1}, "on_each_pair's_order": {"agree": 1, "disagree": 0}, "mean_difference": 0.025, "mean_absolute_difference_as_percent_of_the_mean_size": 5.8, "mean_absolute_difference_in_changes_between_atoms_as_percent_of_their_mean_size": 5.8}, "PBEsol against r²SCAN": {"on_each_atom's_sign": {"agree": 1, "disagree": 0, "too_close_to_tell": 1}, "on_each_pair's_order": {"agree": 1, "disagree": 0}, "mean_difference": -0.035, "mean_absolute_difference_as_percent_of_the_mean_size": 8.1, "mean_absolute_difference_in_changes_between_atoms_as_percent_of_their_mean_size": 8.1}}, "median minutes for one hole on 32 CPUs, with each functional starting from the last one's orbitals": {"PBEsol": 21.3, "r²SCAN": 15.3, "LAK": 17.7}, "run_times": ["single points of the ground state in VASP, in PBEsol, then r²SCAN, then LAK, 2 runs (274 to 275 atoms): 2,642 to 2,865 s each on 32 vCPUs (AMD EPYC).", "single points with a core hole in VASP, in PBEsol, then r²SCAN, then LAK, 9 runs (274 to 275 atoms): 1,632 to 5,637 s each on 32 vCPUs (AMD EPYC, Intel Xeon)."]}